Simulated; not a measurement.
{"formula": "ScCo2Al", "space_group": "Fm-3m", "property": "orbital make-up of the electronic states", "method": {"name": "r²SCAN, with Löwdin's projections of the states", "program": "our DFT code", "known_error": "In our tests on 61 crystals, our DFT code and VASP agreed within 0.05 eV on a centre and 1 point on a share nine times in ten, but another choice of orbitals often changes a share by 10 to 60% of itself, and typically moves a centre by 0.1 eV, or by 0.3 for an early metal's d and 0.7 for a metal's p."}, "notes": ["Our DFT code projects the states on free atoms' orbitals, made orthogonal by Löwdin's method, and our own script averages over energy, so counts and shares are approximate.", "A shell's centre is the mean energy of the middle 80% of its filled states, over all its element's atoms, and its marks are the means around their 10% and 90% points. Its count includes its share of the bonds, so a formally empty shell has one too.", "Energies are from the Fermi level, and states are counted down to −12 eV, or −17 for Sc 3d and Al 3p. A shell may have gaps between its marks, so its centre is a mean and needn't be a level. Weight in a distant band can pull a mark far out, and the centre too.", "Densities of states are of both spins, and are converged to about 5%, except beside narrow peaks and in dips. Those at the Fermi level are averaged over about 0.1 eV, so beside a steep edge they take in its tail.", "The rest of the states lies in shells that aren't named, such as most elements' outer s, or in no orbital, as between the atoms. Most metals' empty p shells aren't projected on, so their neighbours' counts and shares take in part of that weight.", "The d shell of Sc is wide enough to take in part of the neighbours' states, so its weight in the filled states and at the Fermi level can be too high.", "The remaining notes are on the crystal's structure and ground state.", "r²SCAN puts the magnetic metals Cr, Fe and Co too low in energy beside many of their compounds, so one that has been made can seem unstable, most of all where that element is among its competing phases.", "r²SCAN can give a metal moments that are too large, or that the real one lacks, and can choose the wrong order."], "caution": "The crystal's structure or ground state is in some doubt; see the notes after the results.", "structure": {"cell": {"a": 5.948}, "sites": [["Sc", "4a", 0, 0, 0], ["Co", "8c", 0.25, 0.25, 0.25], ["Al", "4b", 0.5, 0.5, 0.5]], "relaxed_in": "r²SCAN", "starting_structure": "a calculated one from the Open Quantum Materials Database"}, "values": {"filled_shells": {"Sc 3d": {"electrons_per_atom": 2.1, "centre_eV": -2.07, "lower_mark_eV": -4.7, "upper_mark_eV": -0.5}, "Co 3d": {"electrons_per_atom": 8.0, "centre_eV": -1.49, "lower_mark_eV": -2.9, "upper_mark_eV": -0.6}, "Al 3p": {"electrons_per_atom": 2.5, "centre_eV": -2.86, "lower_mark_eV": -5.0, "upper_mark_eV": -0.7}}, "states_at_the_fermi_level_per_eV_per_atom": 0.31, "mean_states_per_eV_per_atom_in_ranges_from_the_fermi_level": {"−1.5 to 0 eV": 1.82, "−0.3 to 0 eV": 0.32, "0 to 0.3 eV": 0.29, "0 to 1.5 eV": 0.44}, "shares_at_the_fermi_level_percent": {"Co 3d": 51, "Sc 3d": 19, "Al 3p": 18, "the rest": 12}, "states_at_the_fermi_level_per_eV_per_atom_of_its_element": {"Sc 3d": 0.23, "Co 3d": 0.31, "Al 3p": 0.22}}, "ground_state": {"method": "r²SCAN", "program": "our DFT code", "energy_above_hull_meV_per_atom": 4, "magnetic_order": "antiferromagnetic", "kind_of_order_is_decided_in_this_method": false}, "notes_on_the_results": {"notes": ["Within 1.5 eV of the Fermi level the density of states, per eV and atom and averaged over about 0.1 eV, is highest (2.93) at −1.10 eV. It stays above half of that from −1.53 to −0.48 eV, which reaches beyond those 1.5 eV. Within 1.5 eV of the Fermi level it is lowest (0.24) at −0.10 eV.", "The remaining notes are on the crystal's structure and ground state.", "The magnetic order is undecided, since the lowest states are too close to rank with confidence.", "In its magnetic order, a distortion strains the crystal by up to 0.6%, which is averaged out in the structure that is given."]}, "run_times": {"this_property": ["Our DFT code, r²SCAN single point with density of states (8 atoms, 486 k-points, 2,816-point k-mesh for the density of states, spin-polarised): 36 s on 16 vCPUs (AMD EPYC)."]}}